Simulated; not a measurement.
{"formula": "Fe2As3P", "space_group": "Pm", "property": "relaxed structure and formation energy", "method": {"name": "r²SCAN", "program": "dft", "known_error": "On compounds other than oxides and halides in our tests, it missed measured formation enthalpies by 0.06 eV per atom and volumes by 1.6% on average. Its competing phases and elements may have used any of our builds. Put on one zero, their energies agreed within 0.13 meV per atom in nine of ten, but about one magnetic run in fifty ended in another state."}, "notes": ["A learned potential took the relaxation's first steps, and DFT finished it. No distortion of lower symmetry was looked for, except any that an order of spins or orbitals brings, so the crystal may be unstable against one.", "The hull is built from a list of measured and predicted phases of these elements, in the same method. Most of those were relaxed by a learned potential and then loosely by DFT, which in a few left the potential's cell as it was.", "In our tests the cohesive energies of 22 transition metals missed by 0.4 eV per atom on average, and a compound carries its elements' errors in proportion.", "A label such as Fe1 counts that element's sites, in the structure's order.", "Our list of phases has no other structure of this formula, so none was compared.", "r²SCAN puts the magnetic metals Cr, Fe and Co too low in energy beside many of their compounds, so one that has been made can seem unstable, most of all where that element is among its competing phases. In our tests, the formation energies of CoSb, Co₂P, Zr₂Co, HfCo₂, FeGe, FeSi and Cr₃Si lay about 0.1 to 0.2 eV per atom above measured ones, but those of Pt's alloys with Cr or Fe (CrPt₃, FePt, FePt₃ and Fe₃Pt) lay about as far below."], "caution": "Some of these results are doubtful; see the notes after them.", "structure": {"cell": {"a": 5.172, "b": 2.836, "c": 5.887, "beta": 90.7}, "sites": [["Fe", "1a", 0, 0, 0], ["Fe", "1b", 0.4813, 0.5, 0.4846], ["As", "1a", 0.165, 0, 0.6317], ["As", "1a", 0.808, 0, 0.3565], ["As", "1b", 0.6578, 0.5, 0.8638], ["P", "1b", 0.3063, 0.5, 0.1313]], "relaxed_in": "r²SCAN", "before_relaxation": {"source": "a calculated one from the Open Quantum Materials Database", "space_group": "Pm", "cell": {"a": 5.222, "b": 2.845, "c": 5.899, "beta": 90.71}, "sites": [["Fe", "1a", 0, 0, 0], ["Fe", "1b", 0.4808, 0.5, 0.4837], ["As", "1a", 0.1651, 0, 0.634], ["As", "1a", 0.8064, 0, 0.3542], ["As", "1b", 0.6572, 0.5, 0.8615], ["P", "1b", 0.3054, 0.5, 0.1331]]}}, "values": {"formation_energy_eV_per_atom": -0.191, "energy_above_hull_meV_per_atom": 26, "cohesive_energy_eV_per_atom": 3.75, "band_gap_eV": 0.46, "gap_is_direct": false, "least_direct_gap_eV": 0.72, "density_g_per_cm3": 7.07, "volume_Å3_per_atom": 14.39, "magnetic_order": "none", "dimensions_of_bonding": 3, "is_polar": true, "nearest_neighbours_Å": {"Fe–P": 2.26, "Fe–As": 2.33}, "neighbours": {"Fe1": "2 P at 2.26 Å, 4 As (1 at 2.33, 1 at 2.34 and 2 at 2.40 Å) and 2 Fe at 2.84 Å [FeP₂As₄ octahedron, angles 73 to 105°]", "Fe2": "1 P at 2.26 Å, 5 As (4 at 2.34 and 1 at 2.40 Å) and 2 Fe at 2.84 Å [FePAs₅ octahedron, angles 75 to 105°]", "As1": "3 Fe at 2.34 Å and 3 As (1 at 2.44 and 2 at 2.84 Å)", "As2": "3 Fe (1 at 2.33 and 2 at 2.34 Å) and 3 As (1 at 2.44 and 2 at 2.84 Å)", "As3": "3 Fe at 2.40 Å, 1 P at 2.42 Å and 2 As at 2.84 Å", "P": "3 Fe at 2.26 Å and 1 As at 2.42 Å"}, "lowest_mixture_of_other_formulas": [{"formula": "FeAs2", "space_group": "Pnnm", "share_of_atoms": 0.5, "formation_energy_eV_per_atom": -0.134, "structure_is_from": "the Materials Project"}, {"formula": "FeP", "space_group": "Pnma", "share_of_atoms": 0.333, "formation_energy_eV_per_atom": -0.45, "structure_is_from": "the Materials Project"}, {"formula": "As", "share_of_atoms": 0.167}], "energy_above_that_mixture_meV_per_atom": 26}, "notes_on_the_results": {"notes": ["With a gap as narrow as this crystal's, r²SCAN can put the wrong valley lowest, as it does in Ge.", "The formation energy is relative to ferromagnetic bcc Fe, black As (not its usual form) and black P (measured enthalpies usually start from red P or else from white P, which lies higher).", "The relaxed crystal is itself among the listed phases, one from OQMD.", "No moments survive from a start with parallel spins.", "The band gap is indirect, from a point near k = (0.01, 0.21, −0.48) to a point near k = (0, 0.28, 0). The least direct gap lies at a point near k = (0.01, 0.27, −0.22). Here k is in the reciprocal axes of the conventional cell.", "In r²SCAN, a gap as narrow as this crystal's is often half the real one, or less."]}, "run_times": {"relaxation_and_ground_state": ["The learned potential PET-OMat, first guess at the structure, which DFT may not use (6 atoms): 12 s on 4 vCPUs (AMD EPYC).", "r²SCAN single point, 3 runs (6 atoms): from 15 s (96 k-points, spin-polarised) to 17 s (450 k-points) on 4 vCPUs (AMD EPYC), summing to 49 s.", "r²SCAN relaxation (6 atoms, 216 k-points, 8 steps): 23 s on 4 vCPUs (AMD EPYC).", "r²SCAN single point with band energies (6 atoms, 252 k-points, bands at 383 k-points): 10 s on 16 vCPUs (AMD EPYC).", "r²SCAN single point with band energies, 2 runs (6 atoms, 252 k-points): 11 s (bands at 59 k-points) and 11 s (bands at 15 k-points) on 4 vCPUs (AMD EPYC).", "Together these used 9.7 vCPU-minutes."]}}